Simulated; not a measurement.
{"material": "amorphous Sb₃₉Ge₁₇Te₄₄", "nominal_atomic_percent": {"Ge": 17.0, "Sb": 39.0, "Te": 44.0}, "how_its_cells_were_made": "A learned potential (a NEP) cooled 6 melts of about 100 atoms (starting temperature 1200 K) at 0.7 to 2.1 K/ps, under 0.3 GPa, and another, PET-MAD, annealed them. VASP, in r²SCAN+rVV10 without spin, then relaxed each glass's atoms and volume at 0 K. The melts were cooled under a load, which was chosen to bring six trial glasses near their measured densities. So fast a quench leaves more disorder than a real glass has, and the composition may really crystallise or unmix.", "cell": "Number 3 of 4. One cell's values scatter about the glass's.", "atoms_in_the_cell": {"Ge": 17, "Sb": 38, "Te": 43}, "structure": {"method": "A learned potential's quench, last relaxed in r²SCAN+rVV10 by our DFT code.", "cubic_cell_side_angstrom": 14.757, "positions_angstrom": {"Ge": [[11.16, 13.75, 8.91], [3.38, 14.35, 4.49], [7.77, 4.73, 14.25], [1.78, 9.67, 0.01], [0.8, 5.61, 7.24], [1.2, 5.84, 2.9], [3.25, 0.85, 6.64], [8.45, 5.26, 4.95], [3.04, 1.16, 13.64], [11.51, 10.16, 0.82], [3.97, 12.85, 12.59], [2.92, 13.73, 10.53], [7.54, 7.98, 10.45], [0.19, 2.01, 1.81], [11.89, 5.53, 6.38], [2.73, 9.99, 10.26], [14.22, 8.78, 5.17]], "Sb": [[14.23, 12.75, 5.83], [3.89, 10.86, 1.23], [5.53, 1.79, 12.54], [6.58, 10.5, 9.76], [6.96, 8.47, 6.2], [4.75, 12.16, 5.27], [6.23, 5.64, 10.39], [2.63, 10.72, 3.83], [10.95, 7.5, 0.71], [0.28, 11.84, 13.97], [13.65, 2.43, 8.32], [2.84, 3.65, 10.0], [2.08, 7.31, 13.42], [4.71, 5.63, 6.41], [6.47, 12.88, 3.09], [10.93, 9.65, 7.33], [2.63, 13.28, 0.21], [8.59, 13.72, 9.52], [3.97, 3.83, 1.4], [2.83, 3.53, 7.12], [7.3, 4.49, 7.27], [11.11, 0.92, 12.61], [13.62, 11.68, 1.81], [9.36, 7.86, 12.49], [13.88, 7.22, 14.07], [12.06, 14.17, 1.52], [4.74, 14.2, 8.46], [8.24, 1.67, 3.44], [8.15, 7.96, 2.18], [3.75, 6.35, 9.1], [1.12, 13.19, 3.45], [7.38, 11.05, 14.66], [11.63, 11.54, 13.32], [13.47, 9.5, 12.21], [7.35, 0.06, 6.99], [9.6, 2.3, 7.54], [11.72, 3.76, 12.95], [8.79, 13.85, 4.65]], "Te": [[1.21, 7.93, 10.62], [13.24, 0.82, 3.66], [9.27, 4.84, 11.94], [10.28, 3.32, 4.69], [0.11, 8.43, 1.75], [6.38, 13.81, 12.52], [13.36, 7.55, 7.52], [1.92, 7.11, 5.17], [8.93, 7.05, 8.46], [12.18, 11.39, 9.17], [14.04, 3.93, 5.76], [12.89, 0.06, 10.58], [5.91, 9.1, 3.72], [13.56, 4.4, 1.67], [4.38, 9.62, 8.19], [11.94, 10.76, 4.91], [9.06, 1.56, 10.49], [2.34, 3.2, 3.6], [4.45, 10.27, 12.26], [10.95, 3.44, 0.86], [8.15, 10.93, 7.24], [3.39, 6.59, 1.53], [5.29, 5.12, 13.0], [0.05, 4.42, 10.12], [11.67, 7.81, 10.81], [6.22, 2.54, 5.27], [6.59, 8.31, 14.52], [11.61, 0.3, 6.7], [1.1, 11.95, 10.03], [1.89, 3.42, 14.25], [1.5, 0.9, 11.53], [11.39, 4.23, 8.77], [9.64, 7.66, 4.9], [0.96, 10.49, 6.67], [7.23, 5.23, 2.64], [4.9, 0.44, 2.47], [11.84, 6.57, 3.19], [0.89, 0.09, 7.43], [13.73, 0.56, 14.31], [5.71, 1.91, 9.41], [7.63, 2.02, 14.4], [9.08, 10.92, 12.29], [9.34, 11.1, 1.98]]}}, "density": {"method": "The volume that VASP's r²SCAN+rVV10 gave after the learned potential's quench.", "known_error": "It was about 4% under the measured density in 32 chalcogenide glasses and films.", "g_per_cm3": 5.86}, "thermal_conductivity": {"method": "Calculated by the harmonic theory of Allen and Feldman, in r²SCAN+rVV10 without spin, by our plane-wave PAW DFT code. That relaxed the cell's atoms again at its volume, to 0.003 eV/Å, and found its force constants by perturbation theory, at 300 eV and Γ. They were interpolated to 4×4×4 wavevectors. The long-ranged forces of the Born charges are left out in this cell, where the filled and empty levels at that k-point, which may be a defect's, lie within 0.5 eV, and the levels there are smeared by 0.05 eV. A mode's diffusivity sums its couplings to the others by the heat flux, and we gave that sum's delta function a Gaussian's standard deviation of 0.29 meV, which is four spacings of the lower half of the modes. The modes have Bose–Einstein statistics, and the structure is frozen at every temperature. Anharmonicity, the long free paths of sound waves, any electrons' heat and a film's interfaces are left out.", "known_error": "It usually reads low, and it failed its check on changes. For about 35 chalcogenide glasses and films at room temperature, it gave a median of about 0.75 of the measured value, and 0.6 to 1.15 for eight in ten. Most bulk selenides read about 0.7, as did Ge₂Sb₂Te₅, the best-measured film, while one laboratory's films and two Te-rich glasses mostly read high. It followed the changes among bulk Ge–Ga–Se glasses, but among like tellurides it did worse than assuming none. Other temperatures are unchecked, and many such glasses soften or crystallise below 600 K.", "at_300_k_w_per_m_k": 0.157, "along_x_y_and_z_at_300_k_w_per_m_k": [0.165, 0.16, 0.146], "by_temperature_w_per_m_k": {"100 K": 0.148, "150 K": 0.153, "200 K": 0.155, "250 K": 0.156, "300 K": 0.157, "400 K": 0.157, "500 K": 0.158, "600 K": 0.158}}, "notes_on_the_results": {"remarks": ["3 of the 6 melts showed Bragg peaks at first, and ended amorphous only when cooled again, faster.", "2 of the 6 melts ended with crystallites or stacked layers, and are left out."]}, "run_times": ["r²SCAN+rVV10 relaxation, perturbation theory and Allen–Feldman sums in our DFT code (98 atoms): 1,110 s on 16 vCPUs (AMD EPYC)."]}